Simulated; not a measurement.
{"formula": "La2ZnSn", "space_group": "Fm-3m", "property": "orbital make-up of the electronic states", "method": {"name": "r²SCAN, with Löwdin's projections of the states", "program": "our DFT code", "known_error": "In our tests on 61 crystals, our DFT code and VASP agreed within 0.05 eV on a centre and 1 point on a share nine times in ten, but another choice of orbitals often changes a share by 10 to 60% of itself, and typically moves a centre by 0.1 eV, or by 0.3 for an early metal's d and 0.7 for a metal's p."}, "notes": ["Our DFT code projects the states on free atoms' orbitals, made orthogonal by Löwdin's method, and our own script averages over energy, so counts and shares are approximate.", "A shell's centre is the mean energy of the middle 80% of its filled states, over all its element's atoms, and its marks are the means around their 10% and 90% points. Its count includes its share of the bonds, so a formally empty shell has one too.", "In our tests against measurement (in arXiv:1505.05245 and arXiv:2007.11150), r²SCAN put the d states of Zn and Cd 1.6 to 3.2 eV too high.", "Energies are from the Fermi level, and states are counted down to −12 eV, or −17 for La 5d, Zn 3d, Sn 5s and Sn 5p. A shell may have gaps between its marks, so its centre is a mean and needn't be a level. Weight in a distant band can pull a mark far out, and the centre too.", "Densities of states are of both spins, and are converged to about 5%, except beside narrow peaks and in dips. Those at the Fermi level are averaged over about 0.1 eV, so beside a steep edge they take in its tail.", "The rest of the states lies in shells that aren't named, such as most elements' outer s, or in no orbital, as between the atoms. Most metals' empty p shells aren't projected on, so their neighbours' counts and shares take in part of that weight.", "The d shell of La is wide enough to take in part of the neighbours' states, so its weight in the filled states and at the Fermi level can be too high.", "The f shell of La is empty in the free atom, so its count is mixed in from other states, and its weight in the filled states and at the Fermi level depends much on the projection.", "These states are calculated without spin–orbit coupling, which would split Sn 5p."], "structure": {"cell": {"a": 7.735}, "sites": [["La", "8c", 0.25, 0.25, 0.25], ["Zn", "4a", 0, 0, 0], ["Sn", "4b", 0.5, 0.5, 0.5]], "relaxed_in": "r²SCAN", "starting_structure": "a calculated one from the Alexandria database"}, "values": {"filled_shells": {"La 5d": {"electrons_per_atom": 2.4, "centre_eV": -1.82, "lower_mark_eV": -5.5, "upper_mark_eV": -0.2}, "La 4f": {"electrons_per_atom": 0.2, "centre_eV": -1.2, "lower_mark_eV": -3.6, "upper_mark_eV": -0.1}, "Zn 3d": {"electrons_per_atom": 10.0, "centre_eV": -7.34, "lower_mark_eV": -7.4, "upper_mark_eV": -7.2}, "Sn 5s": {"electrons_per_atom": 1.4, "centre_eV": -7.32, "lower_mark_eV": -7.7, "upper_mark_eV": -5.8}, "Sn 5p": {"electrons_per_atom": 2.9, "centre_eV": -1.92, "lower_mark_eV": -3.4, "upper_mark_eV": -1.1}}, "states_at_the_fermi_level_per_eV_per_atom": 0.62, "mean_states_per_eV_per_atom_in_ranges_from_the_fermi_level": {"−1.5 to 0 eV": 0.58, "−0.3 to 0 eV": 0.76, "0 to 0.3 eV": 0.5, "0 to 1.5 eV": 1.28}, "shares_at_the_fermi_level_percent": {"La 5d": 67, "La 4f": 9, "Sn 5p": 6, "Sn 5s": 2, "the rest": 15}, "states_at_the_fermi_level_per_eV_per_atom_of_its_element": {"La 5d": 0.83, "La 4f": 0.11, "Zn 3d": 0.004, "Sn 5s": 0.055, "Sn 5p": 0.15}}, "ground_state": {"method": "r²SCAN", "program": "our DFT code", "energy_above_hull_meV_per_atom": 101, "magnetic_order": "none"}, "notes_on_the_results": {"notes": ["Within 1.5 eV of the Fermi level the density of states, per eV and atom and averaged over about 0.1 eV, is highest (1.84) at +0.65 eV. Within 1.5 eV of the Fermi level it is lowest (0.10) at −0.75 eV."]}, "run_times": {"this_property": ["Our DFT code, r²SCAN single point with density of states (4 atoms, 8×8×8 k-mesh, 15×15×15 k-mesh for the density of states): 14 s on 4 vCPUs (AMD EPYC)."]}}